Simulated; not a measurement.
{"property": "migration barrier, by several methods", "host": "HfO2", "host_structure": "monoclinic", "defect": "interstitial Sn", "charge": 4, "unpaired_electrons": 0, "definition": "The highest point of the lowest path that was found on which the guest can travel without end in at least one direction, counted from the defect's lowest form (a form is a relaxed local minimum), at a fixed charge and spin. As for diffusion in equilibrium, the path needn't pass through that form, though a guest that starts there has to get out of it first. The guest may take a host atom's site while that atom stays beside it (within 3.3 Å for the lowest form, unless the path has a lower one, and about 4.7 Å on the way, or 0.3 Å more in the larger cell). It leaves out the energy to form the defect, and any trapping at others. That path is r²SCAN's, for travel within the (-1 0 2) plane. A rough first look in r²SCAN tried the charges +4, +2 and 0. This one was taken as the lowest of those over part of the gap. It needn't be the stable one at a given Fermi level.", "in_every_method": "The structures are r²SCAN's, in fixed supercells on the host's r²SCAN lattice, and the other methods' values are at those. A method shares the doubts of those that it builds on. There is no zero-point, thermal or spin–orbit term, and the two functionals have no added dispersion term. The values are for supercells with no spin polarisation, and a state with opposite moments on two parts of the defect can be lower. A charged cell has a uniform background, and no correction, which would nearly cancel in a barrier.", "check_against_measurements": "The only measured barriers of interstitials in oxides were of H, Li and He in TiO₂, SnO₂ and In₂O₃. The methods agreed far better with each other than with those. The search can miss a lower form or path, which no later method would mend, and a measured barrier can include trapping or be along a harder direction.", "methods": [{"method": "r²SCAN", "program": "dft", "how": "Plane-wave PAW DFT, on the host's r²SCAN lattice, with the supercell fixed and all atoms free. Forms were relaxed from many starts and joined by climbing-image elastic bands, in r²SCAN at 420 eV, in 96 sites with one mean-value k-point. The search then went on from its low forms and hops in 240 sites with the Γ point. In all it took 165 relaxations and 112 bands in r²SCAN. r²SCAN's barrier is from single points on the deciding structures, at 520 eV with one mean-value k-point. Those runs were made earlier, and aren't among the times below.", "known_error": "It missed 5 measured barriers in oxides by 0.42 eV on average (at worst 1.16 too low).", "barrier_eV": 2.44}, {"method": "HSE06", "program": "dft", "how": "r²SCAN's value, plus the change from r²SCAN to HSE06 in self-consistent single points, in 96 sites at 520 eV with one mean-value k-point.", "known_error": "It missed 5 measured barriers in oxides by 0.44 eV on average (at worst 1.17 too low).", "barrier_eV": 2.49}, {"method": "RPA+ on r²SCAN's orbitals", "program": "dft", "how": "r²SCAN's value, plus the change from r²SCAN to exact exchange with random-phase correlation and a local short-range correction, evaluated once on r²SCAN's orbitals. That is for the whole cell of 96 sites at 500 eV, without the cores' correlation, at the one k-point (½, ½, 0).", "known_error": "It missed 5 measured barriers in oxides by 0.47 eV on average (at worst 1.16 too low). Another k-point moved its change by up to 0.24 eV in a test with a small gap, and by 0.03 or less in four others.", "barrier_eV": 2.65, "each_run_with_its_scf": ["66.4 minutes on 60 vCPUs, with 39 GiB", "68.6 minutes on 60 vCPUs, with 39 GiB"]}, {"method": "RPA+ on HSE06's orbitals", "program": "dft", "how": "HSE06's value, plus the change from HSE06 to exact exchange with random-phase correlation and a local short-range correction, evaluated once on HSE06's orbitals. That is for the whole cell of 96 sites at 500 eV, without the cores' correlation, at the one k-point (½, ½, 0).", "known_error": "It missed 5 measured barriers in oxides by 0.47 eV on average (at worst 1.16 too low). Other k-points moved its change by up to 0.05 eV in five hops in Si and Ge.", "barrier_eV": 2.66, "each_run_with_its_scf": ["82.4 minutes on 60 vCPUs, with 62 GiB", "78.0 minutes on 60 vCPUs, with 62 GiB"]}, {"method": "CCSD(T) embedded in RPA+", "program": "dft", "how": "The value in RPA+ on HSE06's orbitals, plus the change when coupled cluster with singles, doubles and perturbative triples replaces it for a region around the defect, in the same cell and at the same k-point. It keeps about 8 to 11 virtual natural orbitals for each occupied one, with an MP2 correction for more. The rest of the crystal stays in RPA+.", "known_error": "It missed 5 measured barriers in oxides by 0.46 eV on average (at worst 1.13 too low). A larger region or more virtual orbitals moved it by up to 0.03 eV in five simple closed-shell hops.", "why_null": "It wasn't run, since a region of whole shells, with all the nearest neighbours of the atoms that change, would have over about 48 occupied orbitals, the limit that was set for these machines' memory.", "barrier_eV": null}], "structures": {"about": "r²SCAN's places in the smaller cell, in Å, of the atoms near the change, at the minimum and then at the saddle, where like atoms are paired by nearness. The saddle needn't lie beside the minimum, so the arrows needn't show a single hop, and an atom's periodic image may be nearer to the guest than the place that is shown.", "unit_cell_ang": [[5.114, 0.0, 0.0], [0.0, 5.182, 0.0], [-0.871, 0.0, 5.223]], "supercell_ang": [[-1.741, 0.0, 10.446], [9.357, 0.0, 5.223], [-0.871, 10.363, 5.223]], "atoms": ["Sn 0.00 0.00 0.00 → 1.44 1.30 0.59", "Hf 1.34 2.54 1.11 → 0.25 2.86 2.58", "O 2.86 1.32 0.04 → 3.31 1.25 0.12", "O 0.57 1.69 -0.88 → 0.55 1.63 -1.08", "O 1.89 3.90 2.52 → 1.85 3.99 2.60", "O -0.46 3.44 0.78 → -0.54 3.38 0.86", "O 0.05 0.86 1.77 → -0.07 0.89 1.79", "O -0.08 -0.84 -1.78 → -0.11 -0.93 -1.93", "O -0.61 -1.68 0.87 → -0.56 -1.67 0.82", "O -0.94 4.33 3.41 → -0.89 4.27 3.41", "O -0.38 1.74 4.36 → -0.37 1.83 4.24", "O 2.29 3.96 -0.10 → 2.36 3.89 -0.15", "O 2.35 1.37 2.68 → 2.12 1.46 2.65", "O 2.01 -1.04 -0.09 → 2.04 -0.87 0.00", "O -2.05 1.06 0.09 → -2.31 1.26 0.11", "Hf 2.02 0.29 -1.82 → 1.63 0.02 -1.96", "Hf -2.05 -0.27 1.80 → -1.83 -0.26 1.52", "Hf 3.43 -0.15 1.52 → 3.62 -0.30 1.58", "O 1.47 3.96 5.09 → 1.41 4.00 5.10", "Hf 0.76 5.44 3.69 → 0.84 5.60 3.77", "Hf -2.11 2.83 4.16 → -2.32 2.80 4.24", "Hf -1.37 -2.52 -1.12 → -1.30 -2.37 -1.08", "Hf 0.79 0.20 3.71 → 0.78 0.05 3.77", "Hf -1.66 4.94 1.52 → -1.75 5.05 1.49", "O -2.89 -1.30 -0.05 → -2.86 -1.25 -0.10", "Hf 3.05 2.81 4.13 → 3.09 2.86 4.19", "O 0.04 6.05 1.80 → 0.02 6.03 1.84", "O 1.83 -1.33 2.48 → 1.86 -1.29 2.55", "Hf 3.45 5.02 1.53 → 3.42 4.92 1.47", "Hf 1.23 -2.84 1.12 → 1.15 -2.74 1.13"]}, "run_times": ["r²SCAN single point, in the DFT code, 2 runs (97 atoms): 18 to 19 s each on 16 vCPUs (AMD EPYC).", "HSE06 single point, in the DFT code, 2 runs (97 atoms): 93 to 97 s each on 16 vCPUs (AMD EPYC).", "RPA+ single point on r²SCAN's orbitals, in the DFT code, 2 runs (97 atoms): 3,983 to 4,116 s each on 60 vCPUs (Intel Xeon).", "RPA+ single point on HSE06's orbitals, in the DFT code, 2 runs (97 atoms): 4,681 to 4,944 s each on 60 vCPUs (Intel Xeon)."]}